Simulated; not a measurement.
{"material": "amorphous SiO₂/largely crystalline HfO₂ with an oxide layer of 75% C and 25% Lu", "family": "dipole layers between amorphous silica and largely crystalline hafnia", "design": {"dopant": "Lu", "codopant": "C", "share": 75}, "added_cations_1e14_per_cm2": {"C": 5.44, "Lu": 1.81}, "method": "Learned potentials made this structure. NEP89 quenched the two films, and PET-MAD relaxed them, and then, with every mass set to 25 u, melted the middle of the stack at 5000 K, held it at 3200 K for 4.5 ps, cooled it to 1400 K in 9 ps and then to 100 K, and relaxed it. r²SCAN at 500 eV (PAW, Γ point, dipole correction) then relaxed it for up to 12 steps, towards 0.12 eV/Å. Atoms tagged 0 stayed where the potentials put them, and those tagged 2 moved as one body. The undoped stacks' and crystalline oxides' values were calculated beforehand in the DFT code, with the same PAW files. A threshold shift is the vacuum step of a blank, which is the same stack with a layer of HfO₂, less this stack's. In trials with C alone, no chain of bonds joined the silica to the hafnia in 12 of 16 cells. The shift of such a cell is that of two separate faces with the oxide between them, and not of a bonded gate stack. About half of the carbon was free CO₂.", "check_against_measurements": "This method missed its check: for six elements, differences between mean shifts were 0.32 V off, where 0.25 was allowed and predicting no change gives 0.44. That supports a large change's direction, and not its size. The other quantities are unchecked. No measured shift was compared for C. No measured shift was compared for Lu.", "limits": "There is no silicon channel, gate metal or fixed charge, and the layer was put at the interface by hand. The potentials have no explicit long-range electrostatics. PET-MAD's energies favour large dipoles more than r²SCAN's do, so it probably exaggerates differences between layers. The slab's free faces can set its gap. The melt's height is fixed by an assumed volume for each oxide, which the added thickness mostly repeats.", "note": "This is one small glass. Its step scatters from glass to glass by 0.6 to 1.2 V, depending on the layer, so only the mean of many is a prediction. A state's shares are as the DFT code divides it among the atoms, and another division would give other shares.", "zero_of_the_shifts": "The blank only adds HfO₂ to HfO₂, which should shift nothing, yet its vacuum step lies 0.26 ± 0.05 V from that of the stack with no layer, for an unknown cause. So the zero of these shifts is unsure by about that much, and those from the blank were mostly more negative than the measured ones.", "threshold_shift_of_all_cells_V": {"mean": -0.466, "standard_error": 0.112, "cells": 119, "mean_from_the_stack_with_no_layer": -0.196}, "r2SCAN": {"vacuum_step_hafnia_less_silica_eV": -1.78, "slab_gap_eV": 4.034, "highest_filled_state_shares": {"O": 0.91, "Si": 0.03, "Hf": 0.0, "C": 0.0, "Lu": 0.06}, "lowest_empty_state_shares": {"O": 0.39, "Si": 0.0, "Hf": 0.61, "C": 0.0, "Lu": 0.0}, "threshold_shift_V": -0.074, "largest_force_left_eV_per_angstrom": 0.477, "dopants": {"C": {"effective_coordination_number": 2.47, "oxygen_bond_angstrom": 1.221, "share_of_its_oxygens_on_Si": 0.07, "share_of_its_oxygens_on_Hf": 0.53}, "Lu": {"effective_coordination_number": 5.16, "oxygen_bond_angstrom": 2.177, "share_of_its_oxygens_on_Si": 0.25, "share_of_its_oxygens_on_Hf": 0.67}}, "Si_O_Si_bridges": 46, "oxygens_on_one_Si": 4, "O_O_bonds": 0}, "structure_from_the_learned_potentials": {"cell_angstrom": [10.5, 10.5, 30.0], "elements": "O O O O O O O O O O Si O O Si O Si O Si Si Si O O Si O Si Si O O O O O O O O O Si Si Si Si O O O O Si Si Si Si O O O O O O Si O Si Si Si O Si Si O O O Si O O O O O O O Hf O O Hf O O O Hf Hf O Hf O Hf Hf Hf Hf O Hf O O Hf O O O Hf Hf Hf O O O O O O O O O O O O Hf Hf O Hf Hf O O O Hf O O Hf O O O O O Hf O O O O O O Hf O O Hf O O O O Hf O O C O O O O O O C C C O O C O C Lu Lu O O O O", "tags": "00000010100110011001011100111000000101111111001101010010101110101011111111121122221111221121212211222221111222121122121111112121212212212211222211111111111111111111111", "positions_angstrom": [[5.554, 1.892, 6.215], [6.562, 4.452, 5.707], [10.26, 9.547, 7.652], [0.335, 1.472, 8.771], [4.855, 10.169, 7.579], [3.696, 0.195, 5.239], [9.3, 2.046, 11.009], [0.95, 10.071, 5.326], [0.944, 8.29, 12.139], [6.982, 8.707, 7.68], [5.445, 3.518, 6.509], [9.74, 6.433, 13.084], [4.445, 1.15, 11.512], [2.313, 3.588, 6.143], [0.058, 5.784, 7.918], [3.488, 7.371, 9.598], [10.206, 4.201, 11.627], [0.138, 5.9, 6.303], [1.889, 1.726, 8.375], [3.63, 5.755, 12.224], [4.656, 7.613, 8.484], [2.222, 6.824, 8.763], [10.196, 7.324, 11.758], [8.252, 3.957, 9.534], [2.177, 0.62, 5.699], [10.296, 10.442, 8.981], [4.9, 4.742, 12.418], [2.123, 0.138, 11.936], [6.916, 1.067, 10.94], [8.821, 9.131, 5.622], [3.919, 3.954, 6.051], [5.776, 3.847, 8.099], [0.394, 7.495, 5.954], [2.238, 0.575, 7.307], [6.264, 9.827, 5.439], [5.674, 0.081, 11.284], [7.304, 8.705, 6.067], [2.885, 1.398, 11.241], [0.967, 5.915, 9.224], [7.928, 8.052, 14.309], [8.868, 10.394, 9.709], [6.282, 5.397, 10.233], [2.145, 5.125, 12.391], [1.314, 4.082, 11.435], [7.601, 5.665, 6.149], [6.919, 4.729, 8.903], [8.476, 0.672, 11.088], [3.083, 8.671, 10.477], [7.612, 5.646, 7.772], [1.527, 4.537, 9.885], [9.173, 5.46, 5.702], [8.832, 0.039, 12.508], [2.057, 3.175, 7.69], [10.387, 9.056, 6.11], [0.814, 9.645, 9.918], [5.102, 0.3, 6.095], [6.406, 5.029, 11.826], [5.566, 8.991, 8.445], [0.079, 6.628, 10.365], [1.748, 9.288, 11.15], [8.818, 3.555, 11.016], [7.103, 7.134, 5.612], [3.848, 6.284, 10.726], [1.957, 2.213, 5.276], [8.229, 7.158, 13.043], [1.336, 4.87, 5.793], [5.622, 9.551, 9.981], [7.539, 3.874, 11.998], [2.068, 2.69, 11.777], [8.683, 7.956, 11.643], [2.834, 1.501, 9.632], [5.945, 9.854, 12.69], [2.853, 0.288, 20.727], [2.154, 1.141, 15.774], [8.244, 7.067, 21.12], [1.328, 7.18, 23.229], [1.056, 9.786, 20.424], [3.529, 9.095, 19.92], [8.328, 5.815, 24.705], [10.078, 4.515, 24.334], [4.83, 1.931, 23.232], [4.83, 5.812, 24.701], [10.013, 5.876, 20.614], [8.302, 1.646, 21.169], [4.778, 9.582, 18.439], [7.938, 8.063, 19.298], [6.576, 9.764, 24.331], [6.581, 4.519, 24.332], [10.0, 9.755, 15.649], [6.668, 0.624, 20.521], [6.576, 8.292, 22.939], [1.343, 1.809, 21.106], [1.327, 1.93, 23.233], [5.815, 0.86, 18.599], [1.327, 8.62, 24.754], [8.326, 0.562, 24.708], [1.45, 2.774, 19.187], [9.999, 0.632, 20.548], [10.076, 9.766, 24.332], [3.079, 3.041, 22.947], [10.078, 3.042, 22.946], [8.325, 8.621, 24.751], [4.831, 3.372, 24.758], [6.332, 5.879, 16.061], [1.39, 6.899, 21.09], [4.88, 5.934, 20.517], [8.717, 4.422, 20.644], [4.824, 0.562, 24.704], [10.078, 8.291, 22.942], [3.078, 8.293, 22.942], [3.048, 9.325, 17.31], [8.327, 7.18, 23.226], [2.877, 5.483, 20.556], [6.222, 9.195, 20.003], [4.827, 7.18, 23.227], [3.079, 4.515, 24.334], [0.969, 4.63, 19.848], [1.329, 5.811, 24.702], [5.694, 8.041, 17.713], [6.857, 4.96, 20.689], [7.641, 1.172, 15.662], [4.774, 1.247, 21.086], [1.788, 9.672, 15.913], [2.994, 1.291, 19.029], [8.329, 3.372, 24.758], [8.579, 9.889, 19.945], [10.075, 5.763, 22.746], [3.031, 6.52, 18.838], [8.328, 1.929, 23.234], [6.21, 3.219, 20.032], [1.327, 3.369, 24.761], [3.07, 0.514, 22.747], [9.895, 7.262, 19.18], [3.078, 5.764, 22.747], [10.074, 0.513, 22.748], [5.034, 6.216, 18.344], [4.828, 8.62, 24.755], [6.575, 0.514, 22.747], [4.704, 2.674, 18.825], [6.983, 6.148, 19.039], [1.325, 0.561, 24.706], [6.58, 5.764, 22.744], [6.581, 3.042, 22.944], [3.076, 9.767, 24.332], [1.986, 2.883, 17.157], [3.541, 6.542, 15.419], [9.789, 9.177, 16.778], [7.947, 2.697, 17.374], [3.297, 3.632, 19.956], [2.559, 8.396, 14.614], [6.194, 3.799, 15.05], [0.509, 5.95, 16.38], [6.935, 6.25, 12.73], [7.802, 1.946, 16.52], [3.255, 7.273, 14.499], [6.244, 4.834, 15.558], [9.812, 4.131, 15.582], [10.341, 1.695, 18.938], [2.745, 2.015, 16.565], [4.957, 4.349, 17.806], [10.417, 5.043, 15.966], [1.535, 8.14, 19.155], [7.559, 10.002, 13.954], [8.69, 8.894, 17.29], [0.46, 8.931, 17.385], [3.983, 1.972, 16.737], [3.636, 7.061, 13.232]]}, "structure_after_r2SCAN": {"cell_angstrom": [10.5, 10.5, 30.0], "elements": "O O O O O O O O O O Si O O Si O Si O Si Si Si O O Si O Si Si O O O O O O O O O Si Si Si Si O O O O Si Si Si Si O O O O O O Si O Si Si Si O Si Si O O O Si O O O O O O O Hf O O Hf O O O Hf Hf O Hf O Hf Hf Hf Hf O Hf O O Hf O O O Hf Hf Hf O O O O O O O O O O O O Hf Hf O Hf Hf O O O Hf O O Hf O O O O O Hf O O O O O O Hf O O Hf O O O O Hf O O C O O O O O O C C C O O C O C Lu Lu O O O O", "tags": "00000010100110011001011100111000000101111111001101010010101110101011111111121122221111221121212211222221111222121122121111112121212212212211222211111111111111111111111", "positions_angstrom": [[5.554, 1.892, 6.215], [6.562, 4.452, 5.707], [10.26, 9.547, 7.652], [0.335, 1.472, 8.771], [4.855, 10.169, 7.579], [3.696, 0.195, 5.239], [9.274, 2.05, 11.028], [0.95, 10.071, 5.326], [0.869, 8.341, 12.133], [6.982, 8.707, 7.68], [5.445, 3.518, 6.509], [9.666, 6.485, 13.022], [4.426, 1.13, 11.525], [2.313, 3.588, 6.143], [0.058, 5.784, 7.918], [3.491, 7.387, 9.607], [10.206, 4.203, 11.637], [0.138, 5.9, 6.303], [1.889, 1.726, 8.375], [3.64, 5.73, 12.215], [4.656, 7.613, 8.484], [2.223, 6.843, 8.776], [10.136, 7.364, 11.705], [8.25, 3.962, 9.539], [2.177, 0.62, 5.699], [10.296, 10.442, 8.981], [4.884, 4.69, 12.375], [2.085, 0.157, 11.953], [6.888, 1.07, 10.924], [8.821, 9.131, 5.622], [3.919, 3.954, 6.051], [5.776, 3.847, 8.099], [0.394, 7.495, 5.954], [2.238, 0.575, 7.307], [6.264, 9.827, 5.439], [5.66, 0.071, 11.279], [7.304, 8.705, 6.067], [2.877, 1.41, 11.252], [0.97, 5.926, 9.217], [7.866, 8.084, 14.214], [8.865, 10.407, 9.699], [6.268, 5.402, 10.214], [2.139, 5.153, 12.401], [1.311, 4.101, 11.439], [7.601, 5.665, 6.149], [6.919, 4.729, 8.903], [8.448, 0.674, 11.071], [3.075, 8.672, 10.515], [7.612, 5.646, 7.772], [1.528, 4.554, 9.892], [9.173, 5.46, 5.702], [8.796, 0.017, 12.477], [2.057, 3.175, 7.69], [10.387, 9.056, 6.11], [0.827, 9.644, 9.899], [5.102, 0.3, 6.095], [6.387, 5.014, 11.794], [5.566, 8.991, 8.445], [0.084, 6.647, 10.352], [1.732, 9.304, 11.15], [8.817, 3.565, 11.02], [7.103, 7.134, 5.612], [3.851, 6.304, 10.741], [1.957, 2.213, 5.276], [8.155, 7.21, 12.937], [1.336, 4.87, 5.793], [5.618, 9.541, 9.982], [7.537, 3.886, 11.998], [2.082, 2.717, 11.785], [8.62, 7.971, 11.527], [2.816, 1.494, 9.646], [5.931, 9.84, 12.677], [2.597, 0.491, 20.194], [1.907, 1.308, 15.238], [7.926, 7.246, 20.574], [1.042, 7.307, 22.695], [0.786, 9.998, 19.905], [3.29, 9.337, 19.37], [8.041, 5.941, 24.171], [9.792, 4.642, 23.8], [4.544, 2.058, 22.698], [4.544, 5.938, 24.168], [9.736, 6.01, 20.051], [8.026, 1.862, 20.619], [4.445, 9.979, 17.857], [7.71, 8.286, 18.801], [6.29, 9.89, 23.797], [6.294, 4.645, 23.798], [9.671, 10.086, 15.198], [6.404, 0.794, 20.002], [6.29, 8.418, 22.406], [1.072, 2.012, 20.559], [1.041, 2.056, 22.7], [5.613, 1.211, 18.105], [1.04, 8.747, 24.22], [8.04, 0.689, 24.175], [1.213, 2.965, 18.635], [9.738, 0.852, 20.016], [9.79, 9.892, 23.798], [2.793, 3.168, 22.414], [9.792, 3.168, 22.412], [8.039, 8.748, 24.218], [4.545, 3.498, 24.225], [6.288, 6.127, 15.63], [1.121, 7.084, 20.551], [4.545, 6.341, 20.18], [8.328, 4.712, 19.925], [4.538, 0.689, 24.17], [9.792, 8.418, 22.408], [2.792, 8.419, 22.408], [2.566, 9.647, 16.889], [8.041, 7.306, 22.693], [2.652, 5.722, 20.03], [5.945, 9.442, 19.286], [4.541, 7.306, 22.694], [2.793, 4.642, 23.8], [0.672, 4.804, 19.273], [1.042, 5.937, 24.169], [5.159, 8.484, 16.901], [6.484, 5.386, 20.077], [7.321, 1.335, 15.557], [4.519, 1.434, 20.581], [1.487, 9.859, 15.375], [2.809, 1.505, 18.51], [8.043, 3.499, 24.225], [8.309, 10.062, 19.548], [9.789, 5.889, 22.213], [2.732, 6.754, 18.288], [8.042, 2.055, 22.7], [5.825, 3.625, 19.555], [1.041, 3.496, 24.228], [2.784, 0.64, 22.214], [9.622, 7.43, 18.64], [2.792, 5.891, 22.214], [9.787, 0.64, 22.215], [4.603, 6.608, 17.493], [4.541, 8.746, 24.221], [6.289, 0.64, 22.214], [4.466, 2.996, 18.284], [6.499, 6.613, 18.413], [1.039, 0.688, 24.172], [6.293, 5.89, 22.21], [6.294, 3.169, 22.411], [2.79, 9.893, 23.798], [1.821, 3.051, 16.625], [3.549, 6.781, 15.51], [9.486, 9.455, 16.31], [7.764, 3.021, 17.084], [3.014, 3.872, 19.416], [2.53, 8.434, 14.39], [6.324, 3.966, 14.788], [0.547, 6.397, 15.738], [6.874, 6.272, 12.668], [7.544, 2.176, 16.336], [3.271, 7.378, 14.464], [6.29, 5.036, 15.222], [9.58, 4.641, 15.322], [10.116, 1.853, 18.372], [2.54, 2.156, 16.028], [4.664, 4.658, 17.244], [10.311, 5.525, 15.506], [1.258, 8.368, 18.634], [7.53, 10.076, 13.99], [8.373, 9.223, 16.826], [0.133, 9.105, 16.842], [3.777, 2.06, 16.199], [3.754, 6.965, 13.305]]}, "run_times": ["melt and quench of 2 cells with the learned potential PET-MAD, 64 runs (167 atoms): 2,391 to 5,762 s each on 4 vCPUs (AMD EPYC, Intel Xeon).", "r²SCAN relaxation, 122 runs (167 atoms): 195 to 1,183 s each on 16 vCPUs (AMD EPYC, Intel Xeon).", "HSE06 single point, 4 runs (167 atoms): 502 to 599 s each on 16 vCPUs (AMD EPYC).", "r²SCAN relaxation (167 atoms): 534 s on 16 vCPUs (AMD EPYC)."]}